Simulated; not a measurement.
{"material": "amorphous Y₀.₈Al₀.₂O₁.₅ on Ge", "family": "amorphous insulators on silicon, germanium and other cubic channels", "design": {"channel": "Ge", "host": "Y", "guest": "Al", "share": 0.2, "nitrogen": 0}, "what": "one periodic stack of amorphous Y₀.₈Al₀.₂O₁.₅ and Ge(001), with two interfaces", "formula": "Al10Y40Ge88O91", "method": "A stack is periodic, with two abrupt interfaces on Ge(001), and has no native oxide, interlayer, hydrogen or fixed charge. The insulator has just enough extra anions to take the electrons of the faces' cut bonds. The insulator was melted and quenched between the faces by the learned potential PET-MAD, with every mass set to 25 u, under restraints that keep the channel whole, its back bonds free of anions, the anions apart and the film unpolarised. Then r²SCAN relaxed it for up to about eight steps at one k-point, with the channel's inner planes held, and lined up the two sides by the potentials at their atoms. The insulator's edges are medians over 6 cells of the glass alone, which PET-MAD quenched and r²SCAN relaxed. They are from PBE0 with 1/ε∞ of exact exchange, in one snapshot of PET-MAD's zero-point and 300 K vibrations. The channel's edges are HSE06's at r²SCAN's lattice, with the valence edge raised as spin–orbit coupling raises r²SCAN's. The code is our DFT code, but for the channel's lattice and spin–orbit shift and the glass's ε∞, which are VASP's.", "check_against_measurements": {"summary": "This method failed its check, against internal photoemission from one group on 12 channels and photoemission from seven groups on silicon. Between channels, a change in the insulator's conduction edge over the channel's valence edge was 0.68 eV off (root mean square), where 0.5 was allowed and predicting no change gives 0.70. A change of insulator was 0.69 eV off for electrons, against 0.64, and 0.87 for holes, against 0.92. Without silica, both were about twice as far off as predicting no change. Against internal photoemission, the conduction edges of insulators other than silica lay 0.5 eV too low on silicon, on average, and 0.5 eV too high on germanium. Barriers for holes were 0.7 eV too high on average, and Al₂O₃'s and HfO₂'s on silicon 0.9 to 2.3 eV too high. Nine of the alloy channels weren't compared, SiGe among them. The channel's gap, which the barrier for electrons subtracts, is unchecked, as are the density, the permittivity and the bonds.", "properties": {}}, "caveats": ["The potential feels no long-range field, and it sets where the ions near the interface end up, and so the interface's dipole. Melting eight pairs again in r²SCAN moved their mean barriers by up to 0.7 eV, and the standard errors leave that out.", "A stack has a gap if r²SCAN gives it over 0.3 eV at its one k-point. The others are averaged in, and the mean is unsound if they are the majority.", "By our own rule, a cell is partly crystallised if its cations' strongest Bragg peak is over half a perfect crystal's. Glassy ones have 0.15 to 0.4 of it, and some lie between.", "The hybrid's gaps of these glasses can miss those of real films by about 2 eV either way. Silica's is 9.9 eV against a measured 8.9 (Afanas'ev and Stesmans, 2000)."], "this_stack": {"electron_barrier_ev": 2.544, "hole_barrier_ev": 2.936, "r2scan_gap_at_one_k_point_ev": 0.427}, "mean_of_all_stacks": {"electron_barrier_ev": 2.698, "hole_barrier_ev": 2.779, "percent_with_a_gap": 90.0}, "partly_crystallised": false, "strongest_bragg_peak_of_the_cations": 0.257, "mean_atom_of_the_channel_faces": {"bonds_to_insulator_anions": 2.125, "bonds_to_insulator_cations": 0.0, "bonds_along_the_face": 0.0, "share_with_under_four_bonds": 0.062}, "largest_force_left_ev_angstrom": 0.393, "quench_ps": 13.8, "structure_from_learned_potential": {"lattice_angstrom": [[11.361, 0.0, 0.0], [0.0, 11.361, 0.0], [0.0, 0.0, 32.07]], "sites_fractional": [["Ge", 0.9933, 0.9733, 0.446], ["Ge", 0.2733, 0.271, 0.4332], ["Ge", 0.9956, 0.4852, 0.4444], ["Ge", 0.2629, 0.7845, 0.4481], ["Ge", 0.5008, 0.0036, 0.4499], ["Ge", 0.7672, 0.2729, 0.4418], ["Ge", 0.5076, 0.4848, 0.4447], ["Ge", 0.7356, 0.7313, 0.4467], ["Ge", 0.1212, 0.3754, 0.3959], ["Ge", 0.3892, 0.1207, 0.396], ["Ge", 0.1311, 0.8814, 0.3967], ["Ge", 0.3773, 0.627, 0.406], ["Ge", 0.6302, 0.378, 0.3951], ["Ge", 0.8758, 0.1173, 0.4027], ["Ge", 0.6215, 0.8753, 0.4025], ["Ge", 0.8796, 0.6279, 0.4013], ["Ge", 0.9961, 0.2437, 0.3554], ["Ge", 0.2547, 0.0042, 0.3532], ["Ge", 0.0029, 0.7513, 0.3558], ["Ge", 0.2514, 0.5068, 0.3566], ["Ge", 0.5049, 0.2518, 0.353], ["Ge", 0.7487, 0.998, 0.3569], ["Ge", 0.4989, 0.7483, 0.3571], ["Ge", 0.7564, 0.5061, 0.3544], ["Ge", 0.125, 0.125, 0.31], ["Ge", 0.375, 0.375, 0.31], ["Ge", 0.125, 0.625, 0.31], ["Ge", 0.375, 0.875, 0.31], ["Ge", 0.625, 0.125, 0.31], ["Ge", 0.875, 0.375, 0.31], ["Ge", 0.625, 0.625, 0.31], ["Ge", 0.875, 0.875, 0.31], ["Ge", 0.0, 0.0, 0.2657], ["Ge", 0.25, 0.25, 0.2657], ["Ge", 0.0, 0.5, 0.2657], ["Ge", 0.25, 0.75, 0.2657], ["Ge", 0.5, 0.0, 0.2657], ["Ge", 0.75, 0.25, 0.2657], ["Ge", 0.5, 0.5, 0.2657], ["Ge", 0.75, 0.75, 0.2657], ["Ge", 0.125, 0.375, 0.2214], ["Ge", 0.375, 0.125, 0.2214], ["Ge", 0.125, 0.875, 0.2214], ["Ge", 0.375, 0.625, 0.2214], ["Ge", 0.625, 0.375, 0.2214], ["Ge", 0.875, 0.125, 0.2214], ["Ge", 0.625, 0.875, 0.2214], ["Ge", 0.875, 0.625, 0.2214], ["Ge", 0.0, 0.25, 0.1771], ["Ge", 0.25, 0.0, 0.1771], ["Ge", 0.0, 0.75, 0.1771], ["Ge", 0.25, 0.5, 0.1771], ["Ge", 0.5, 0.25, 0.1771], ["Ge", 0.75, 0.0, 0.1771], ["Ge", 0.5, 0.75, 0.1771], ["Ge", 0.75, 0.5, 0.1771], ["Ge", 0.125, 0.125, 0.1328], ["Ge", 0.375, 0.375, 0.1328], ["Ge", 0.125, 0.625, 0.1328], ["Ge", 0.375, 0.875, 0.1328], ["Ge", 0.625, 0.125, 0.1328], ["Ge", 0.875, 0.375, 0.1328], ["Ge", 0.625, 0.625, 0.1328], ["Ge", 0.875, 0.875, 0.1328], ["Ge", 0.0082, 0.9959, 0.0884], ["Ge", 0.2544, 0.25, 0.0845], ["Ge", 0.008, 0.4955, 0.0856], ["Ge", 0.2472, 0.752, 0.0887], ["Ge", 0.5023, 0.0037, 0.0878], ["Ge", 0.7499, 0.2477, 0.088], ["Ge", 0.5038, 0.4941, 0.0847], ["Ge", 0.7536, 0.7458, 0.0877], ["Ge", 0.1376, 0.3755, 0.036], ["Ge", 0.3838, 0.1261, 0.0391], ["Ge", 0.1176, 0.863, 0.0411], ["Ge", 0.3715, 0.6279, 0.0444], ["Ge", 0.6257, 0.3564, 0.0381], ["Ge", 0.8863, 0.1274, 0.0475], ["Ge", 0.6336, 0.8809, 0.0465], ["Ge", 0.8789, 0.6201, 0.0426], ["Ge", 0.9857, 0.2588, 0.9972], ["Ge", 0.2655, 0.9804, 0.0003], ["Ge", 0.0078, 0.7194, 0.9866], ["Ge", 0.2493, 0.53, 0.989], ["Ge", 0.5039, 0.2409, 0.9818], ["Ge", 0.7736, 0.9953, 0.0037], ["Ge", 0.4911, 0.7706, 0.0055], ["Ge", 0.7703, 0.4726, 0.9976], ["Y", 0.9361, 0.6935, 0.8272], ["O", 0.278, 0.9441, 0.7983], ["O", 0.0332, 0.1697, 0.9565], ["O", 0.0037, 0.8717, 0.6783], ["Y", 0.6817, 0.7418, 0.6594], ["Y", 0.1756, 0.9789, 0.6642], ["O", 0.1371, 0.7566, 0.7635], ["O", 0.6662, 0.2204, 0.656], ["Al", 0.1923, 0.8979, 0.7561], ["O", 0.0768, 0.5921, 0.8744], ["Al", 0.2603, 0.927, 0.8511], ["O", 0.032, 0.0905, 0.87], ["Y", 0.7364, 0.7499, 0.9234], ["O", 0.5159, 0.662, 0.803], ["O", 0.7384, 0.8673, 0.7146], ["O", 0.261, 0.3182, 0.8676], ["O", 0.0918, 0.0236, 0.7424], ["O", 0.5222, 0.8837, 0.659], ["O", 0.933, 0.8376, 0.4601], ["O", 0.4775, 0.6567, 0.6342], ["Y", 0.2537, 0.0361, 0.501], ["Y", 0.5185, 0.5328, 0.9293], ["Al", 0.6254, 0.3562, 0.6833], ["Y", 0.9298, 0.5022, 0.9149], ["O", 0.6071, 0.0386, 0.5948], ["O", 0.3352, 0.6142, 0.7333], ["O", 0.8386, 0.9097, 0.9638], ["O", 0.7185, 0.2391, 0.4911], ["O", 0.0884, 0.6621, 0.5752], ["O", 0.5706, 0.0987, 0.7346], ["O", 0.821, 0.5879, 0.8688], ["O", 0.6776, 0.4259, 0.5694], ["O", 0.2165, 0.4544, 0.7724], ["O", 0.2216, 0.8043, 0.6387], ["O", 0.942, 0.8808, 0.5578], ["Y", 0.0093, 0.0766, 0.5603], ["O", 0.6954, 0.1065, 0.9761], ["O", 0.2115, 0.3418, 0.6849], ["Y", 0.8815, 0.4421, 0.7633], ["O", 0.6701, 0.4809, 0.654], ["Y", 0.3938, 0.3111, 0.5238], ["O", 0.3189, 0.0606, 0.8724], ["O", 0.8569, 0.8458, 0.879], ["O", 0.7721, 0.3582, 0.8131], ["O", 0.3755, 0.8218, 0.871], ["O", 0.4677, 0.3648, 0.6736], ["Al", 0.6677, 0.0843, 0.9234], ["O", 0.3846, 0.8737, 0.9804], ["O", 0.7816, 0.916, 0.6327], ["O", 0.412, 0.8345, 0.5686], ["O", 0.2753, 0.3918, 0.5741], ["Y", 0.9876, 0.9459, 0.9131], ["O", 0.8199, 0.1113, 0.5558], ["O", 0.5196, 0.1817, 0.8168], ["O", 0.8419, 0.8441, 0.7957], ["O", 0.9013, 0.6724, 0.9488], ["O", 0.7779, 0.604, 0.7826], ["Y", 0.1209, 0.2254, 0.7466], ["O", 0.3072, 0.208, 0.7555], ["O", 0.0612, 0.5441, 0.4891], ["O", 0.0326, 0.2804, 0.546], ["O", 0.4821, 0.2865, 0.5883], ["Y", 0.5215, 0.4754, 0.6088], ["O", 0.8459, 0.0694, 0.6928], ["O", 0.3098, 0.0997, 0.6385], ["O", 0.401, 0.1177, 0.5327], ["Y", 0.2234, 0.7984, 0.5678], ["O", 0.0076, 0.3464, 0.8832], ["Y", 0.6698, 0.223, 0.7754], ["Y", 0.1605, 0.1857, 0.9038], ["Al", 0.507, 0.7658, 0.8448], ["O", 0.4936, 0.5969, 0.5551], ["Al", 0.4794, 0.6003, 0.7544], ["O", 0.4435, 0.3596, 0.9544], ["O", 0.0352, 0.4726, 0.6291], ["O", 0.3631, 0.9097, 0.4592], ["Y", 0.3881, 0.7623, 0.6831], ["Y", 0.8572, 0.3222, 0.5323], ["O", 0.2413, 0.2239, 0.4842], ["Y", 0.1278, 0.4301, 0.8342], ["Y", 0.3251, 0.2838, 0.6315], ["O", 0.8567, 0.6611, 0.6483], ["O", 0.0098, 0.0749, 0.6321], ["O", 0.1059, 0.5766, 0.701], ["O", 0.1358, 0.8575, 0.8712], ["Y", 0.8294, 0.5001, 0.6124], ["O", 0.6609, 0.7445, 0.5852], ["O", 0.8115, 0.0945, 0.7935], ["Y", 0.043, 0.6932, 0.6482], ["Y", 0.7529, 0.9187, 0.5663], ["Y", 0.9024, 0.2206, 0.8462], ["O", 0.5397, 0.4362, 0.4955], ["O", 0.5212, 0.1533, 0.9285], ["Y", 0.3596, 0.3849, 0.7344], ["Al", 0.5064, 0.7244, 0.5854], ["Y", 0.7406, 0.9631, 0.8426], ["O", 0.7642, 0.7404, 0.5019], ["O", 0.3729, 0.3809, 0.4508], ["Y", 0.4208, 0.0664, 0.7745], ["O", 0.5379, 0.4284, 0.873], ["O", 0.2538, 0.0424, 0.9499], ["Al", 0.089, 0.4358, 0.6791], ["Al", 0.9097, 0.9717, 0.654], ["O", 0.0576, 0.044, 0.4892], ["O", 0.5588, 0.6903, 0.7187], ["Y", 0.0994, 0.4605, 0.5605], ["O", 0.8834, 0.3785, 0.4612], ["O", 0.5659, 0.7106, 0.9629], ["O", 0.2009, 0.9873, 0.564], ["O", 0.5231, 0.4518, 0.7609], ["Y", 0.6622, 0.5734, 0.5247], ["O", 0.191, 0.7895, 0.4972], ["O", 0.8917, 0.3791, 0.9755], ["O", 0.7645, 0.1238, 0.8841], ["O", 0.0167, 0.2996, 0.7954], ["O", 0.7401, 0.3346, 0.7215], ["Y", 0.6676, 0.2167, 0.5872], ["Y", 0.8649, 0.2441, 0.6686], ["O", 0.6308, 0.61, 0.4547], ["Y", 0.6781, 0.7659, 0.767], ["O", 0.3228, 0.5752, 0.9411], ["Y", 0.4276, 0.9688, 0.9193], ["Y", 0.9658, 0.7205, 0.5192], ["O", 0.6213, 0.9417, 0.9067], ["Y", 0.6419, 0.0224, 0.6761], ["O", 0.9888, 0.3465, 0.7084], ["O", 0.8454, 0.3063, 0.6069], ["O", 0.1109, 0.5974, 0.9711], ["Y", 0.6615, 0.5226, 0.8329], ["Y", 0.8978, 0.9612, 0.7469], ["Y", 0.4432, 0.2664, 0.8718], ["Al", 0.1635, 0.6016, 0.753], ["O", 0.7148, 0.5151, 0.9479], ["O", 0.0879, 0.8177, 0.9518], ["O", 0.8798, 0.5288, 0.546], ["O", 0.0243, 0.5596, 0.7875], ["O", 0.5909, 0.6783, 0.8797], ["O", 0.2947, 0.9149, 0.7151], ["Y", 0.1913, 0.7042, 0.9095], ["O", 0.5816, 0.88, 0.8166], ["Y", 0.4214, 0.0178, 0.59]]}, "structure_after_r2scan": {"lattice_angstrom": [[11.361, 0.0, 0.0], [0.0, 11.361, 0.0], [0.0, 0.0, 32.07]], "sites_fractional": [["Ge", 0.9812, 0.9665, 0.4479], ["Ge", 0.2634, 0.2624, 0.4339], ["Ge", 0.9803, 0.4822, 0.4466], ["Ge", 0.2596, 0.7875, 0.4488], ["Ge", 0.4971, 0.0011, 0.4557], ["Ge", 0.7623, 0.2692, 0.4398], ["Ge", 0.4954, 0.4724, 0.446], ["Ge", 0.7147, 0.7232, 0.4458], ["Ge", 0.114, 0.375, 0.3974], ["Ge", 0.3897, 0.1173, 0.3978], ["Ge", 0.1254, 0.8806, 0.3972], ["Ge", 0.3723, 0.6241, 0.4061], ["Ge", 0.6236, 0.3751, 0.3943], ["Ge", 0.8736, 0.1139, 0.4013], ["Ge", 0.611, 0.877, 0.4021], ["Ge", 0.8707, 0.6267, 0.402], ["Ge", 0.9944, 0.2427, 0.3553], ["Ge", 0.2533, 0.003, 0.3545], ["Ge", 0.9989, 0.7485, 0.3563], ["Ge", 0.2474, 0.5039, 0.3572], ["Ge", 0.5, 0.248, 0.3529], ["Ge", 0.7445, 0.994, 0.3567], ["Ge", 0.4956, 0.7462, 0.3573], ["Ge", 0.7523, 0.5034, 0.3547], ["Ge", 0.125, 0.125, 0.31], ["Ge", 0.375, 0.375, 0.31], ["Ge", 0.125, 0.625, 0.31], ["Ge", 0.375, 0.875, 0.31], ["Ge", 0.625, 0.125, 0.31], ["Ge", 0.875, 0.375, 0.31], ["Ge", 0.625, 0.625, 0.31], ["Ge", 0.875, 0.875, 0.31], ["Ge", 0.0, 0.0, 0.2657], ["Ge", 0.25, 0.25, 0.2657], ["Ge", 0.0, 0.5, 0.2657], ["Ge", 0.25, 0.75, 0.2657], ["Ge", 0.5, 0.0, 0.2657], ["Ge", 0.75, 0.25, 0.2657], ["Ge", 0.5, 0.5, 0.2657], ["Ge", 0.75, 0.75, 0.2657], ["Ge", 0.125, 0.375, 0.2214], ["Ge", 0.375, 0.125, 0.2214], ["Ge", 0.125, 0.875, 0.2214], ["Ge", 0.375, 0.625, 0.2214], ["Ge", 0.625, 0.375, 0.2214], ["Ge", 0.875, 0.125, 0.2214], ["Ge", 0.625, 0.875, 0.2214], ["Ge", 0.875, 0.625, 0.2214], ["Ge", 0.0, 0.25, 0.1771], ["Ge", 0.25, 0.0, 0.1771], ["Ge", 0.0, 0.75, 0.1771], ["Ge", 0.25, 0.5, 0.1771], ["Ge", 0.5, 0.25, 0.1771], ["Ge", 0.75, 0.0, 0.1771], ["Ge", 0.5, 0.75, 0.1771], ["Ge", 0.75, 0.5, 0.1771], ["Ge", 0.125, 0.125, 0.1328], ["Ge", 0.375, 0.375, 0.1328], ["Ge", 0.125, 0.625, 0.1328], ["Ge", 0.375, 0.875, 0.1328], ["Ge", 0.625, 0.125, 0.1328], ["Ge", 0.875, 0.375, 0.1328], ["Ge", 0.625, 0.625, 0.1328], ["Ge", 0.875, 0.875, 0.1328], ["Ge", 0.0055, 0.9982, 0.0887], ["Ge", 0.2542, 0.25, 0.0856], ["Ge", 0.0042, 0.5005, 0.0872], ["Ge", 0.2443, 0.7548, 0.0895], ["Ge", 0.5005, 0.0044, 0.0886], ["Ge", 0.7481, 0.2491, 0.089], ["Ge", 0.5016, 0.4947, 0.086], ["Ge", 0.7517, 0.748, 0.0883], ["Ge", 0.1345, 0.3801, 0.0401], ["Ge", 0.3788, 0.1213, 0.0397], ["Ge", 0.1125, 0.8629, 0.0413], ["Ge", 0.3698, 0.6303, 0.0465], ["Ge", 0.6211, 0.356, 0.0397], ["Ge", 0.8822, 0.13, 0.0475], ["Ge", 0.6315, 0.8835, 0.0467], ["Ge", 0.8754, 0.6231, 0.0429], ["Ge", 0.9851, 0.2696, 0.0019], ["Ge", 0.2606, 0.9767, 0.0012], ["Ge", 0.004, 0.7211, 0.9882], ["Ge", 0.2393, 0.5338, 0.9942], ["Ge", 0.5092, 0.2229, 0.9849], ["Ge", 0.7604, 0.0083, 0.0034], ["Ge", 0.4866, 0.7722, 0.0075], ["Ge", 0.7643, 0.4748, 0.0011], ["Y", 0.9209, 0.697, 0.8284], ["O", 0.2573, 0.9303, 0.7953], ["O", 0.0444, 0.1913, 0.9614], ["O", 0.9722, 0.8714, 0.6789], ["Y", 0.6521, 0.7494, 0.66], ["Y", 0.1431, 0.9673, 0.6549], ["O", 0.0963, 0.7553, 0.769], ["O", 0.6144, 0.2292, 0.6667], ["Al", 0.1565, 0.8933, 0.7553], ["O", 0.0645, 0.5796, 0.8777], ["Al", 0.237, 0.9032, 0.8477], ["O", 0.0041, 0.081, 0.8757], ["Y", 0.7211, 0.7419, 0.9234], ["O", 0.4965, 0.6384, 0.8023], ["O", 0.7055, 0.8732, 0.7173], ["O", 0.2418, 0.3072, 0.8726], ["O", 0.0565, 0.0191, 0.7496], ["O", 0.4835, 0.8937, 0.6614], ["O", 0.916, 0.8335, 0.4612], ["O", 0.4561, 0.6647, 0.6346], ["Y", 0.2331, 0.0235, 0.5058], ["Y", 0.5097, 0.5272, 0.9343], ["Al", 0.5734, 0.3767, 0.6955], ["Y", 0.9172, 0.5011, 0.9174], ["O", 0.5758, 0.0472, 0.6023], ["O", 0.3195, 0.6108, 0.7289], ["O", 0.8206, 0.9283, 0.9616], ["O", 0.7041, 0.2265, 0.4865], ["O", 0.0511, 0.6644, 0.5752], ["O", 0.5313, 0.0942, 0.7431], ["O", 0.8049, 0.5927, 0.8733], ["O", 0.6451, 0.4265, 0.5732], ["O", 0.2015, 0.4792, 0.7798], ["O", 0.1935, 0.786, 0.637], ["O", 0.8964, 0.8871, 0.557], ["Y", 0.9728, 0.0742, 0.5604], ["O", 0.6682, 0.1187, 0.9777], ["O", 0.169, 0.3378, 0.6859], ["Y", 0.8541, 0.4351, 0.768], ["O", 0.6365, 0.4796, 0.6592], ["Y", 0.3655, 0.307, 0.5262], ["O", 0.2942, 0.0364, 0.8694], ["O", 0.8349, 0.8391, 0.8785], ["O", 0.748, 0.3523, 0.8186], ["O", 0.3491, 0.7976, 0.8697], ["O", 0.4175, 0.3779, 0.6711], ["Al", 0.6451, 0.0754, 0.9247], ["O", 0.3803, 0.8726, 0.9818], ["O", 0.7473, 0.9201, 0.6358], ["O", 0.3881, 0.837, 0.5688], ["O", 0.235, 0.3867, 0.5721], ["Y", 0.9715, 0.9246, 0.9123], ["O", 0.7815, 0.1221, 0.5596], ["O", 0.4913, 0.1889, 0.8235], ["O", 0.8179, 0.8392, 0.7967], ["O", 0.8954, 0.6842, 0.9495], ["O", 0.7549, 0.5991, 0.7863], ["Y", 0.0825, 0.2121, 0.7448], ["O", 0.2651, 0.221, 0.7596], ["O", 0.0358, 0.5426, 0.4926], ["O", 0.9911, 0.2796, 0.548], ["O", 0.4468, 0.2935, 0.5904], ["Y", 0.49, 0.4792, 0.6129], ["O", 0.8205, 0.0747, 0.6946], ["O", 0.2763, 0.1022, 0.6403], ["O", 0.3695, 0.1141, 0.5393], ["Y", 0.2019, 0.7834, 0.5674], ["O", 0.9782, 0.345, 0.8836], ["Y", 0.6408, 0.2174, 0.781], ["Y", 0.1468, 0.1683, 0.9055], ["Al", 0.4834, 0.7437, 0.8444], ["O", 0.4638, 0.5972, 0.5559], ["Al", 0.4618, 0.5935, 0.75], ["O", 0.4555, 0.3459, 0.957], ["O", 0.0013, 0.4792, 0.6313], ["O", 0.3555, 0.9121, 0.4616], ["Y", 0.3554, 0.7604, 0.6835], ["Y", 0.8151, 0.3154, 0.5349], ["O", 0.2262, 0.2102, 0.4836], ["Y", 0.1084, 0.4195, 0.8368], ["Y", 0.2847, 0.286, 0.6305], ["O", 0.8235, 0.6629, 0.6498], ["O", 0.9815, 0.0635, 0.6296], ["O", 0.0731, 0.5732, 0.7052], ["O", 0.1101, 0.8363, 0.8679], ["Y", 0.7941, 0.5003, 0.6152], ["O", 0.6338, 0.7498, 0.585], ["O", 0.7832, 0.0895, 0.7956], ["Y", 0.0111, 0.6893, 0.649], ["Y", 0.7132, 0.9317, 0.5695], ["Y", 0.8786, 0.2144, 0.8489], ["O", 0.5252, 0.4282, 0.4976], ["O", 0.4956, 0.1348, 0.9307], ["Y", 0.3098, 0.3982, 0.7315], ["Al", 0.4812, 0.7257, 0.5847], ["Y", 0.7166, 0.9558, 0.8439], ["O", 0.7366, 0.7352, 0.5009], ["O", 0.3586, 0.3755, 0.4525], ["Y", 0.3794, 0.0844, 0.783], ["O", 0.5207, 0.4294, 0.8769], ["O", 0.2442, 0.0335, 0.9501], ["Al", 0.0495, 0.4357, 0.681], ["Al", 0.8781, 0.9748, 0.6553], ["O", 0.0379, 0.0369, 0.4923], ["O", 0.5397, 0.6928, 0.7185], ["Y", 0.0593, 0.4601, 0.5605], ["O", 0.868, 0.3766, 0.4624], ["O", 0.5572, 0.7057, 0.9654], ["O", 0.168, 0.9713, 0.5695], ["O", 0.5007, 0.4408, 0.7439], ["Y", 0.6347, 0.5721, 0.5263], ["O", 0.1864, 0.7943, 0.4974], ["O", 0.8869, 0.3844, 0.98], ["O", 0.7336, 0.1211, 0.8842], ["O", 0.9952, 0.2918, 0.7968], ["O", 0.7058, 0.3375, 0.7297], ["Y", 0.6298, 0.2263, 0.5975], ["Y", 0.8095, 0.2561, 0.6775], ["O", 0.613, 0.6009, 0.4542], ["Y", 0.6556, 0.7595, 0.7685], ["O", 0.3131, 0.5623, 0.9455], ["Y", 0.4075, 0.9541, 0.9167], ["Y", 0.9264, 0.7229, 0.5221], ["O", 0.6035, 0.931, 0.9093], ["Y", 0.6037, 0.0256, 0.6825], ["O", 0.951, 0.35, 0.7115], ["O", 0.8074, 0.3075, 0.6145], ["O", 0.1017, 0.5948, 0.9742], ["Y", 0.6516, 0.5208, 0.8388], ["Y", 0.8674, 0.9587, 0.748], ["Y", 0.4273, 0.2706, 0.8801], ["Al", 0.1197, 0.6021, 0.7583], ["O", 0.7102, 0.5173, 0.9511], ["O", 0.0889, 0.8138, 0.9521], ["O", 0.8439, 0.5266, 0.5478], ["O", 0.9948, 0.5512, 0.7919], ["O", 0.5692, 0.6685, 0.8821], ["O", 0.2419, 0.9028, 0.7104], ["Y", 0.1819, 0.6916, 0.9098], ["O", 0.5614, 0.8604, 0.8203], ["Y", 0.3944, 0.0126, 0.5966]]}, "definitions": "The barrier for holes is the channel's valence edge less the insulator's, and that for electrons is the insulator's conduction edge less the channel's. By our own rule, the glass's valence edge passes over one filled level for every 20 anions, which in oxides usually puts it 0.2 to 0.7 eV under the highest, and with nitrogen can put it further. Its conduction edge passes over up to as many empty levels that are spread over fewer than ten atoms.", "run_times": ["r²SCAN and HSE06 on the channel's crystal in our DFT code (8 atoms): 44 s on 16 vCPUs (Intel Xeon).", "melt, quench and vibrations of the glass with PET-MAD, 6 runs (100 atoms): 1,628 to 1,835 s each on 4 vCPUs (AMD EPYC, Intel Xeon).", "r²SCAN relaxation of the glass in our DFT code, 6 runs (100 atoms): 88 to 340 s each on 16 vCPUs (AMD EPYC, Intel Xeon).", "levels of the glass in our DFT code, once with HSE06 and twice with dielectric-dependent PBE0, 6 runs (100 atoms): 212 to 380 s each on 16 vCPUs (AMD EPYC, Intel Xeon).", "melt and quench of the insulator on the channel with PET-MAD, 10 runs (229 atoms): 599 to 1,861 s each on 16 vCPUs (AMD EPYC, Intel Xeon).", "r²SCAN relaxation of the stack in our DFT code, 10 runs (229 atoms): 166 to 407 s each on 16 vCPUs (AMD EPYC, Intel Xeon)."]}